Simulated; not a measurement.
{"formula": "K2SiS3", "space_group": "P-1", "property": "spin–orbit splittings at the band edges", "method": {"name": "r²SCAN with spin–orbit coupling", "program": "dft", "known_error": "In our tests on 11 semiconductors with no atom heavier than tellurium, r²SCAN's split-off energies were typically 5% under the measured ones (in Carrier and Wei, arXiv:cond-mat/0403409), while its gaps are usually too narrow, and its spin splittings have had only one test against measurement (Sakano et al., arXiv:1205.3005)."}, "notes": ["The bands, and so the gap, were made self-consistent with spin–orbit coupling, with no atom moved.", "The crystal has an inversion, which with time reversal keeps every level twofold, so no band's spins are split.", "Coordinates of k are in the reciprocal axes of the conventional cell.", "The remaining notes are on the crystal's structure and ground state.", "The gap in r²SCAN+rVV10 is typically 20 to 30% too narrow, by our tests."], "structure": {"cell": {"a": 6.595, "b": 7.096, "c": 8.107, "alpha": 73.75, "beta": 69.21, "gamma": 65.06}, "sites": [["K", "2i", 0.085, 0.2018, 0.1339], ["K", "2i", 0.3345, 0.5603, 0.3093], ["Si", "2i", 0.3712, 0.0562, 0.6827], ["S", "2i", 0.1788, 0.3669, 0.7209], ["S", "2i", 0.2771, 0.9704, 0.486], ["S", "2i", 0.3794, 0.8271, 0.907]], "relaxed_in": "r²SCAN+rVV10", "starting_structure": "a guess, made by putting other elements into another crystal's structure, and relaxing or resizing it with learned potentials"}, "values": {"r²SCAN_gap_without_the_coupling_eV": 3.26, "r²SCAN_gap_with_the_coupling_eV": 3.26, "valence_top_at": "Γ", "conduction_bottom_at": "zone-boundary point k = (0, 0.5, 0)", "valence_spin_splitting_meV": 0, "valence_spin_splitting_coefficient_α_eV_Å": 0, "conduction_spin_splitting_meV": 0, "conduction_spin_splitting_coefficient_α_eV_Å": 0}, "ground_state": {"method": "r²SCAN+rVV10", "program": "dft", "energy_above_hull_meV_per_atom": 0, "magnetic_order": "none"}, "notes_on_the_results": {"notes": ["Without the coupling, neither edge is a threefold level that lies clear of the other bands, so no split-off energy is given."]}, "run_times": {"this_property": ["r²SCAN single point (12 atoms, 36 k-points): 12 s on 4 vCPUs (Intel Xeon).", "r²SCAN single point (12 atoms, 120 k-points): 30 s on 16 vCPUs (Intel Xeon).", "r²SCAN single point with band energies (12 atoms, 36 k-points, bands at 155 k-points): 8 s on 16 vCPUs (Intel Xeon).", "r²SCAN single point with band energies, 2 runs (12 atoms, 36 k-points, bands at 15 k-points): 11 to 12 s each on 4 vCPUs (Intel Xeon).", "r²SCAN+SOC single point with band energies (12 atoms, 36 k-points, with a search for the band edges over many further k-points): 14 s on 16 vCPUs (Intel Xeon).", "Together these used 16 vCPU-minutes."]}}